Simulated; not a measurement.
{"film": "amorphous In–Zn oxide (In:Zn = 1:1)", "defect": "two H in an oxygen vacancy", "method": "Plane-wave PAW DFT in VASP 6.6.1, with the potentials In_d, Ga_d_GW, Zn, O and H, at 450 eV, in a periodic amorphous cell of about 72 metal atoms, made self-consistent at the one k-point (¼, ¼, ¼). Each run begins with a rough one in PBEsol, which in a charged cell gives a BRMIX warning, as it starts from neutral atoms. Every run is a single point at a structure that r²SCAN relaxed in our DFT code, in a cell that a learned potential had quenched. A defect's structure is a minimum from a search about one site. It needn't be the lowest there, nor its charge the stable one. The cell has one defect for about 100 O, and a uniform background cancels any charge. Its O are matched to the perfect film's by the least movement, which also names any vacant site, and a distance from the defect is from the nearest of that site and its H. r²SCAN and LAK are meta-GGAs, and HSE06 is a screened hybrid. A quadrupole coupling, as NMR sees it, is C_Q = eQV_zz/h, where V_zz is the largest principal value in size of the electric field gradient at the nucleus, with the atoms at rest and no spin. η is that tensor's asymmetry, from 0 to 1, and near 1 the sign of C_Q means little. Q is 2.85783 for ²H, −25.58 for ¹⁷O, 772 for ¹¹⁵In, 107 for ⁷¹Ga and 122 for ⁶⁷Zn, in mb (Pyykkö, Mol. Phys. 116, 1328, 2018), the last good to 8%. The cores are frozen, so their polarisation is left out. The atoms described are any H, any hydroxyl's O, the nearest metal to any H on metal and, where electrons are trapped, the nearby metal or pair of metals whose spheres gain most s electrons in r²SCAN. Beside an H, those must also match the metals that hold the electrons in our DFT code. If that leaves no O or no metal, the most changed one is added, which is that within 4 Å whose 1s level the defect moves most, up or down. In, Ga and Zn count as bonded to O within 2.65, 2.35 and 2.5 Å, and to H within 2.45, 2.2 and 2.25, and H to O within 1.3.", "film's_making": "The film is modelled by 7 cubic, periodic and stoichiometric cells of 162 atoms, with no surface and no hydrogen of their own. A learned potential cooled each from a melt, at 10 K/ps from 1,900 to 700 K, at no pressure. 5 more of this film's cells were dropped for beginning to crystallise. r²SCAN relaxed the cells to zero pressure, though a cube keeps a shear stress of about 1 GPa, and aged them: it put a vacancy (neutral, and +2) or a proton at each O, or a hydride beside each metal atom, relaxed, undid that and relaxed again, and kept any form that was over 0.04 eV lower with no O–O or metal–metal bond. A wider search can still find lower ones. A sputtered or ALD film isn't made so, and its structure may differ.", "known_errors": "Against PySCF's r²SCAN with all electrons in 11 small molecules, the gradients at In, Ga and Zn were on average 10 to 12% too small with the usual potentials, and 2 to 4% with semicore ones, which free the next s and p shells. With either they were about 4% too small at O, and 3% too large at H. In four cells of amorphous InGaZnO₄, semicore potentials raised In's by 10%, Ga's by 9% and Zn's by 4%. No value here is corrected for that. In five defects' cells with the usual potentials, a cutoff of 600 eV or four k-points moved an element's in r²SCAN by under 1% on average. No larger cell was tried, and no second code has repeated a film.", "lab_check": "Against seven measured couplings of Zn, Ga and O in crystalline oxides and hydroxides, r²SCAN's median miss was 20%, which misses our bar of 15%, LAK's 20% and HSE06's 18%. r²SCAN's were 20 to 26% too small at three Ga, 43% at the one Zn, and up to 17% too large at three O. With semicore potentials, which we tried afterwards, its median miss was 18%. We found none at In or H, or in a film.", "series": "Quadrupole couplings: pairs of H in oxygen vacancies in amorphous In–Zn oxide (In:Zn = 1:1)", "cell": {"name": "cell 5, site 97", "atoms_with_no_defect": "In36 Zn36 O90", "side_Å": 12.79, "film's_density_g/cm³": 6.32}, "charge": "0", "hydrogen_is": "two H on metals", "metals_about_the_vacant_site_in_the_perfect_film": "In2Zn2", "atoms_within_4_Å_of_the_defect_or_described_below,_by_their_numbers_in_this_cell,_xyz_in_Å": "the vacant site: 0.11 0.90 -1.70; H 161: 0.00 0.00 0.00; H 162: -0.02 1.15 -2.04; Zn 47: -0.88 1.03 -3.41; In 18: 1.53 -1.04 -0.39; In 23: -1.74 -1.06 0.37; In 11: -0.43 2.43 -0.40; Zn 44: 1.46 2.40 -3.11; O 160: 0.23 -2.49 0.29; O 134: -2.18 1.28 0.08; O 130: 1.41 3.26 -1.37; O 127: -1.70 3.26 -1.89; O 84: 0.97 2.18 1.32; O 133: -0.07 2.68 -4.38; O 148: 2.47 0.82 -3.48; O 122: 2.82 0.58 -0.49; O 121: -2.08 -1.11 -1.76; O 153: 1.62 -0.85 2.34; O 81: 1.25 -1.76 -2.47; O 88: -0.40 -0.54 -4.54; O 141: -1.45 -1.24 2.44; O 140: -2.83 0.96 -3.78; In 19: -3.53 0.68 -1.72; In 16: 0.40 -2.64 2.42; In 21: -0.87 -2.28 -3.20; In 0: 2.78 2.61 0.15; In 29: -1.02 4.37 -3.53; In 6: 1.86 1.11 3.01; In 28: 1.75 -1.01 -4.53", "about_this_form": ["This form is a minimum in r²SCAN, but not in HSE06. Relaxing it in HSE06 in our DFT code led to another structure, with a move of 0.6 Å. All values here, HSE06's included, are at r²SCAN's structure."], "nuclei": [{"nucleus": "²H of atom 161", "is": "an H on metal", "neighbours_(and_how_many_O_each_metal_has)": "In at 1.89 Å (4 O), In at 2.07 Å (6 O); nearest O at 2.52 and 2.53 Å", "C_Q_MHz": {"r²SCAN": 0.037, "LAK": 0.038, "HSE06": 0.038}, "η": {"r²SCAN": 0.86, "LAK": 0.88, "HSE06": 0.85}}, {"nucleus": "²H of atom 162", "is": "an H on metal", "neighbours_(and_how_many_O_each_metal_has)": "Zn at 1.62 Å (3 O), In at 2.12 Å (5 O), Zn at 2.21 Å (4 O); nearest O at 2.63 and 2.70 Å", "C_Q_MHz": {"r²SCAN": 0.055, "LAK": 0.057, "HSE06": 0.057}, "η": {"r²SCAN": 0.12, "LAK": 0.12, "HSE06": 0.12}}, {"nucleus": "¹⁷O of atom 160", "is": "the most changed O within 4 Å", "neighbours_(and_how_many_O_each_metal_has)": "In at 2.07 Å (4 O), In at 2.08 Å (5 O), In at 2.14 Å (6 O), In at 2.43 Å (6 O)", "from_the_defect_Å": 2.52, "in_the_perfect_film": "In at 2.09 Å (4 O), In at 2.20 Å (6 O), In at 2.30 Å (6 O), In at 2.33 Å (6 O)", "moved_from_there_Å": 0.44, "in_the_perfect_film_in_r²SCAN": {"C_Q_MHz": -3.35, "η": 0.07}, "C_Q_MHz": {"r²SCAN": -1.9, "LAK": -1.68, "HSE06": -2.06}, "η": {"r²SCAN": 0.93, "LAK": 0.93, "HSE06": 0.92}}, {"nucleus": "¹¹⁵In of atom 18", "is": "the nearest metal to an H on metal", "neighbours": "O at 2.07, 2.07, 2.22 and 2.33 Å; H at 1.89 Å; nearest metal Zn at 3.08 Å", "from_the_defect_Å": 1.89, "in_the_perfect_film": "O at 2.06, 2.08, 2.09 and 2.09 Å; nearest metal Zn at 3.18 Å", "moved_from_there_Å": 0.72, "in_the_perfect_film_in_r²SCAN": {"C_Q_MHz": -207, "η": 0.58}, "C_Q_MHz": {"r²SCAN": -285, "LAK": -283, "HSE06": -300}, "η": {"r²SCAN": 0.71, "LAK": 0.72, "HSE06": 0.68}}, {"nucleus": "⁶⁷Zn of atom 47", "is": "the nearest metal to an H on metal", "neighbours": "O at 1.98, 1.99 and 2.08 Å; H at 1.62 Å; nearest metal Zn at 2.73 Å", "from_the_defect_Å": 1.62, "in_the_perfect_film": "O at 1.96, 1.98, 2.00 and 2.08 Å; nearest metal Zn at 2.71 Å", "moved_from_there_Å": 0.15, "in_the_perfect_film_in_r²SCAN": {"C_Q_MHz": -15.5, "η": 0.65}, "C_Q_MHz": {"r²SCAN": -18.5, "LAK": -19.0, "HSE06": -19.3}, "η": {"r²SCAN": 0.69, "LAK": 0.67, "HSE06": 0.65}}], "other_atoms_within_4_Å": {"columns": "the atom (and its neighbours), its distance from the defect in Å, C_Q in MHz in the perfect film in r²SCAN, the same here in r²SCAN, LAK and HSE06, and η here in r²SCAN", "rows": ["In 23 (6 O and 1 H, was 6 O) 2.07 -213 -229 -228 -243 0.88", "In 11 (5 O and 1 H, was 6 O) 2.08 -99 211 211 222 0.54", "Zn 44 (4 O and 1 H, was 5 O) 2.21 22.5 20.9 21.3 21.2 0.67", "O 134 (In4) 2.53 -1.54 2.12 1.99 2.26 0.27", "O 130 (In3Zn) 2.63 2.22 -1.48 -1.42 -1.49 0.74", "O 127 (In2Zn) 2.70 3.29 3.89 3.60 4.12 0.43", "O 84 (In4) 2.73 -2.39 -2.44 -2.28 -2.58 0.77", "O 133 (In2Zn3, was In2Zn2) 2.80 2.09 1.65 1.61 1.69 0.51", "O 148 (In3Zn) 2.89 -2.12 -2.07 -2.01 -2.14 0.94", "O 122 (In3Zn) 2.92 -3.43 -2.51 -2.33 -2.67 0.62", "O 121 (In4) 2.95 -1.93 -1.82 -1.75 -1.92 0.49", "O 153 (In2Zn, was In2Zn2) 2.97 -3.47 -3.98 -3.72 -4.26 0.44", "O 81 (In3Zn) 2.99 2.86 3.55 3.29 3.78 0.76", "O 88 (In3Zn) 3.04 -2.04 -2.05 -1.90 -2.24 0.45", "O 141 (In2Zn2) 3.09 2.53 3.07 2.78 3.26 0.71", "O 140 (In3Zn) 3.31 -2.15 -2.04 -1.89 -2.23 0.78", "In 19 (6 O) 3.55 -119 -105 -103 -112 0.27", "In 16 (6 O) 3.60 199 205 204 213 0.39", "In 21 (6 O) 3.65 167 101 99 107 0.77", "In 0 (6 O) 3.68 -80 37 -36 39 0.98", "In 29 (5 O) 3.68 93 127 126 133 0.59", "In 6 (6 O) 3.70 153 159 159 167 0.38", "In 28 (6 O) 3.75 172 147 144 153 0.88"]}, "run_times": ["r²SCAN ground state, with core levels and field gradients, in VASP, 2 runs (162 to 163 atoms): 438 to 1,143 s each on 16 vCPUs (AMD EPYC).", "LAK ground state, with core levels and field gradients, in VASP (163 atoms): 1,119 s on 16 vCPUs (AMD EPYC).", "HSE06 ground state, with core levels and field gradients, in VASP (163 atoms): 2,165 s on 16 vCPUs (Intel Xeon)."]}